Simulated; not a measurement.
{"formula": "Ga4SnS7", "space_group": "Pc", "property": "relaxed structure and ground state", "method": {"name": "BLYP", "program": "dft", "in_general": "The crystal is relaxed with density functional theory in a plane-wave PAW code, using BLYP, a GGA functional, with spin. DFT starts from a learned potential's guess (PET-MAD or PET-OMat) where that lies near the starting structure, and from the starting structure too where the guess goes far. A few collinear magnetic orders are tried wherever a moment survives, and the relaxation keeps the starting symmetry unless such an order lowers it. All this is at 0 K, for perfectly ordered crystals, without zero-point energy, spin–orbit coupling, a Hubbard U or long-range dispersion forces."}, "structure": {"cell": {"a": 7.575, "b": 6.662, "c": 12.995, "beta": 105.66}, "sites": [["Ga", "2a", 0, 0.0535, 0], ["Ga", "2a", 0.2458, 0.4305, 0.5042], ["Ga", "2a", 0.3626, 0.2439, 0.2374], ["Ga", "2a", 0.4985, 0.066, -0.0009], ["Sn", "2a", 0.839, 0.3481, 0.1956], ["S", "2a", 0.0894, 0.0619, 0.1881], ["S", "2a", 0.2146, 0.2383, 0.9289], ["S", "2a", 0.3634, 0.4304, 0.685], ["S", "2a", 0.4669, 0.2626, 0.4294], ["S", "2a", 0.5886, 0.0529, 0.1876], ["S", "2a", 0.733, 0.2463, 0.9601], ["S", "2a", 0.9646, 0.2727, 0.4374]], "relaxed_in": "BLYP", "starting_structure": "a measured one from the Crystallography Open Database", "before_relaxation": {"space_group": "Pc", "cell": {"a": 7.269, "b": 6.361, "c": 12.408, "beta": 106.56}, "sites": [["Ga", "2a", 0, 0.0627, 0], ["Ga", "2a", 0.2514, 0.4225, 0.5097], ["Ga", "2a", 0.3738, 0.2488, 0.2437], ["Ga", "2a", 0.5075, 0.0757, 0.0021], ["Sn", "2a", 0.8498, 0.3801, 0.1976], ["S", "2a", 0.0915, 0.0692, 0.1931], ["S", "2a", 0.2169, 0.2449, 0.9285], ["S", "2a", 0.368, 0.4135, 0.6951], ["S", "2a", 0.4828, 0.2634, 0.4391], ["S", "2a", 0.6094, 0.0647, 0.1948], ["S", "2a", 0.7327, 0.2652, 0.9536], ["S", "2a", 0.9613, 0.2716, 0.4375]]}}, "values": {"volume_Å3_per_atom": 26.31, "density_g_per_cm3": 3.27, "formation_energy_eV_per_atom": -0.666, "band_gap_eV": 1.89, "least_direct_gap_eV": 2.0, "magnetic_order": "none"}, "measured": ["Measured at an unlisted temperature: a = 7.269 Å, b = 6.361 Å, c = 12.408 Å and β = 106.56° (Luo et al., Chemistry of Materials, 2014; COD 4001920). The relaxed volume is 14.8% larger. In the measured cell, the relaxed fractional coordinates put every atom within 0.21 Å of its measured place."], "notes_on_the_results": {"notes": ["Relaxed Ga₄SnS₇: space group Pc, 24 atoms in the primitive cell, 26.31 Å³ per atom, 3.27 g/cm³", "Neighbours: Ga1, Ga2, Ga3 and Ga4 have 4 S at 2.27 to 2.42 Å [GaS₄ tetrahedron, angles 102 to 119°]. Sn has 4 S (2 at 2.71, 1 at 3.02 and 1 at 3.07 Å) [SnS₄, all to one side, with angles of 79 to 158°]. S1, S5 and S6 have 2 Ga at 2.31 to 2.36 Å (104 to 110° apart) and 1 Sn at 2.71 to 3.02 Å. S2 and S4 have 3 Ga at 2.36 to 2.42 Å. S3 has 2 Ga at 2.27 and 2.28 Å (106° apart). S7 has 2 Ga at 2.31 and 2.32 Å (107° apart) and 1 Sn at 3.07 Å. The shortest Ga–Sn distance is 3.63 Å and Ga–Ga 3.64 Å.", "Formation energy: −0.666 eV per atom, from α-Ga (space group Cmce), grey Sn (space group Fd-3m) and orthorhombic S₈ (space group Fddd).", "Magnetism: no moments survive from a start with parallel spins.", "Band gap (BLYP): 1.89 eV, indirect, from a point near k = (0.34, 0, −0.43) to Γ. The least direct gap is 2.00 eV, at Γ. Here k is in the reciprocal axes of the conventional cell."]}, "run_times": {"this_calculation": ["The learned potential PET-MAD, first guess at the structure, which DFT may not use (24 atoms): 11 s on 4 vCPUs (AMD EPYC).", "BLYP single point (24 atoms, 24 k-points, spin-polarised): 28 s on 4 vCPUs (AMD EPYC).", "BLYP single point (24 atoms, 72 k-points): 12 s on 16 vCPUs (AMD EPYC).", "BLYP relaxation (24 atoms, 24 k-points, 9 steps): 28 s on 16 vCPUs (AMD EPYC).", "BLYP single point with band energies, 2 runs (24 atoms, 18 k-points): 11 s (bands at 21 k-points) and 45 s (bands at 56 k-points) on 16 vCPUs.", "BLYP single point with band energies (24 atoms, 18 k-points, bands at 10 k-points): 19 s on 4 vCPUs (AMD EPYC).", "Together these used 29 vCPU-minutes."]}}